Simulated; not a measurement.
{"formula": "Nb6RhC4", "space_group": "Cmcm", "property": "orbital make-up of the electronic states", "method": {"name": "r²SCAN, with Löwdin's projections of the states", "program": "our DFT code", "known_error": "In our tests on 61 crystals, our DFT code and VASP agreed within 0.05 eV on a centre and 1 point on a share nine times in ten, but another choice of orbitals often changes a share by 10 to 60% of itself, and typically moves a centre by 0.1 eV, or by 0.3 for an early metal's d and 0.7 for a metal's p."}, "notes": ["Our DFT code projects the states on free atoms' orbitals, made orthogonal by Löwdin's method, and our own script averages over energy, so counts and shares are approximate.", "A shell's centre is the mean energy of the middle 80% of its filled states, over all its element's atoms, and its marks are the means around their 10% and 90% points. Its count includes its share of the bonds, so a formally empty shell has one too.", "Energies are from the Fermi level, and states are counted down to −12 eV, or −17 for Nb 4d and C 2p. A shell may have gaps between its marks, so its centre is a mean and needn't be a level. Weight in a distant band can pull a mark far out, and the centre too.", "Densities of states are of both spins, and are converged to about 5%, except beside narrow peaks and in dips. Those at the Fermi level are averaged over about 0.1 eV, so beside a steep edge they take in its tail.", "The rest of the states lies in shells that aren't named, such as most elements' outer s, or in no orbital, as between the atoms. Most metals' empty p shells aren't projected on, so their neighbours' counts and shares take in part of that weight."], "structure": {"cell": {"a": 3.182, "b": 10.759, "c": 16.711}, "sites": [["Nb", "4a", 0, 0, 0], ["Nb", "4c", 0, 0.1451, 0.25], ["Nb", "8f", 0, 0.2794, 0.5779], ["Nb", "8f", 0, 0.4601, 0.1499], ["Rh", "4c", 0, 0.8328, 0.25], ["C", "8f", 0, 0.0908, 0.123], ["C", "8f", 0, 0.3619, 0.0399]], "relaxed_in": "r²SCAN", "starting_structure": "a calculated one from the Alexandria database"}, "values": {"filled_shells": {"Nb 4d": {"electrons_per_atom": 4.0, "centre_eV": -3.66, "lower_mark_eV": null, "upper_mark_eV": -0.8}, "Rh 4d": {"electrons_per_atom": 8.2, "centre_eV": -3.38, "lower_mark_eV": -4.7, "upper_mark_eV": -1.4}, "C 2p": {"electrons_per_atom": 3.2, "centre_eV": -4.54, "lower_mark_eV": -6.2, "upper_mark_eV": -2.5}}, "states_at_the_fermi_level_per_eV_per_atom": 0.4, "mean_states_per_eV_per_atom_in_ranges_from_the_fermi_level": {"−1.5 to 0 eV": 0.4, "−0.3 to 0 eV": 0.35, "0 to 0.3 eV": 0.41, "0 to 1.5 eV": 0.57}, "shares_at_the_fermi_level_percent": {"Nb 4d": 69, "Rh 4d": 14, "C 2p": 9, "the rest": 8}, "states_at_the_fermi_level_per_eV_per_atom_of_its_element": {"Nb 4d": 0.51, "Rh 4d": 0.6, "C 2p": 0.1}}, "ground_state": {"method": "r²SCAN", "program": "our DFT code", "energy_above_hull_meV_per_atom": 31, "magnetic_order": "none"}, "notes_on_the_results": {"notes": ["Part of Nb 4d lies far down, among the s bands, which pull its lower mark down to −8.3 eV, so that isn't given as a value.", "Within 1.5 eV of the Fermi level the density of states, per eV and atom and averaged over about 0.1 eV, is highest (0.72) at +1.05 eV. Within 1.5 eV of the Fermi level it is lowest (0.31) at −1.10 eV."]}, "run_times": {"this_property": ["Our DFT code, r²SCAN single point with density of states (22 atoms, 432 k-points, 1,764-point k-mesh for the density of states): 2.0 min on 16 vCPUs (Intel Xeon)."]}}